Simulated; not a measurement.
{"formula": "CsMg3ZnP3", "space_group": "Pmm2", "property": "Bader charges", "method": {"name": "r²SCAN, with Bader's analysis of the density", "program": "our DFT code", "known_error": "In our tests on over 100 crystals, our DFT code's and VASP's mean charges of an element differed by 0.01 e in the median, and by about 0.3 e at most, in perchlorates, where our DFT code's match a calculation with all the electrons."}, "notes": ["Sites are numbered by element in the order of the structure's list, and are given only where an element's atoms differ by 0.05 e or more.", "A Bader charge is not an oxidation state: in a salt it's usually smaller, and in an alloy it also counts how the atoms share the space.", "Our own script averages the atoms' charges, and gives any maximum of the density on a bond between two like atoms of a non-metal or metalloid to those atoms.", "The remaining notes are on the crystal's structure and ground state.", "The gap in r²SCAN is typically 20 to 30% too narrow, by our tests."], "structure": {"cell": {"a": 4.209, "b": 4.37, "c": 10.534}, "sites": [["Cs", "1a", 0, 0, 0], ["Mg", "1b", 0, 0.5, 0.3535], ["Mg", "1c", 0.5, 0, 0.3421], ["Mg", "1c", 0.5, 0, 0.65], ["Zn", "1b", 0, 0.5, 0.6593], ["P", "1a", 0, 0, 0.501], ["P", "1d", 0.5, 0.5, 0.2252], ["P", "1d", 0.5, 0.5, 0.7709]], "relaxed_in": "r²SCAN", "starting_structure": "a calculated one from the Open Quantum Materials Database"}, "values": {"mean_charges_e": {"Cs": 0.79, "Mg": 1.61, "Zn": 0.5, "P": -2.04}, "charges_of_unlike_sites_e": {"P1": -2.23, "P2": -2.3, "P3": -1.59}, "mean_basin_volumes_Å3": {"Cs": 38.7, "Mg": 6.4, "Zn": 16.6, "P": 39.7}}, "ground_state": {"method": "r²SCAN", "program": "our DFT code", "energy_above_hull_meV_per_atom": 7, "magnetic_order": "none"}, "run_times": {"this_property": ["Our DFT code, r²SCAN single point with Bader charges (8 atoms, 196 k-points): 20 s on 4 vCPUs (Intel Xeon)."]}}